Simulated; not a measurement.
{"film": "RuSi", "face": "CsCl-type RuSi(110)", "precursor": "Ru(C6H6)(chd)", "co_reactants": ["SiHCl3", "H2"], "abbreviations": {"chd": "1,3-cyclohexadiene, C6H8", "C6H6": "benzene, C6H6"}, "about": "A calculated cycle of thermal atomic layer deposition (ALD), in growth on one face of the film itself, so it says nothing of nucleation on another material. Its values are calculated, and use a measurement only where they say so. The precursor and the process may never have been tried, and volatility wasn't calculated. * marks an adsorbed species, (g) a gas and (s) a solid. Formulas show which atoms are joined, and no multiple bonds.", "caveat": "In rev-vdW-DF2's tests of this slab with Cl, CO and an adatom, a finer k-mesh than the energies' moved an energy of adsorption by up to 0.03 eV (1.5%), a wider cell (where the site was the same) by 0.02 eV (1.1%), and more held layers by 0.04 eV (2.2%), where the percentages are of those energies' mean size. The film is taken to be this form of the crystal, though it may grow in another, or be amorphous.", "series": ["Thermal ALD on CsCl-type RuSi(110) with SiHCl3 and then H2, in which the metal's precursor changes", "Thermal ALD on CsCl-type RuSi(110) from Ru(C6H6)(chd), in which the co-reactant changes", "Thermal ALD from Ru(C6H6)(chd) and SiHCl3 and then H2, in which the film or its face changes"], "conditions": "Ru(C6H6)(chd) at 10 Pa for 2 s, then SiHCl3 at 100 Pa for 10 s, then H2 at 100 Pa for 10 s, each followed by 5 s in vacuum.", "method": {"slab": "The slab was cut from the crystal at rev-vdW-DF2's lattice (a = 2.931 Å), and is 6.3 Å thick, with its lowest 50% of atoms held and Ru and Si outermost. In rev-vdW-DF2 it had the lowest surface energy of 8 endings of 5 low-index faces that aren't polar, each in its smallest cell, at chemical potentials midway between those of the film's equilibria with its two neighbouring solids.", "dft": "Plane-wave PAW DFT in our DFT code. Each adsorbed fragment and each step was calculated alone on a slab about 11 to 14 Å wide. Learned potentials proposed poses and paths, and rev-vdW-DF2 gave the structures and the adsorbates' harmonic vibrations. r²SCAN+rVV10, optB88-vdW and RPBE are single points on those. optB88-vdW is close kin to rev-vdW-DF2, so their agreement shows little. RPBE has no dispersion, and can leave a molecule unbound on those structures, which acts as a false barrier to its landing, so its kinetics means little for bulky precursors.", "network": "The steps were listed by rule: the loss of each ligand, the scissions of small fragments, chosen transfers of H and of ligands, and the ways to volatile products. A step outside that list may be faster. A metal complex or silane that any of our cycles doses is taken only in the pose in which it lands, even where a step makes it on the face. Some have a form that is lower by 0.2 to about 2 eV, so such a step can be far too slow. A larger ligand breaks down only by the one or two routes that a rough search with the learned potential PET-MAD found easiest, and takes H in one order. That choice matters: for one Ru precursor, adding other cycles' carbon fragments cut the growth 7 to 600 times, and the precursor's own deposition thousands of times.", "rates": "Harmonic transition-state theory, on the adsorbates' own modes less a saddle's lowest, with those under 50 cm⁻¹ raised to that, and ideal gases with their full entropy. There's no tunnelling, and equivalent paths count once. Diffusion and a molecule's landing in its adsorbed state are assumed to have no barrier. An atom joins or leaves a solid, with no barrier, as a bare adatom. On a flat face a lone one usually lies well above the solid, so the last ligand may leave more easily at a real step or island. A metal atom can also do so with one of the face's O, as at a kink, and in a further run with one halogen. Either can give etching, which may or may not be real. Where DFT's layers of a compound film's own elements, or of Al or Zn, gather into islands, atoms also pass straight between those and the solids, which can speed etching as well as growth, though a step's values are a lone adatom's. Other atoms first have to leave theirs.", "simulation": "Our own mean-field rate equations, with 15 sites a nm² and nothing fitted to measurements, ran from the clean face for up to 100 cycles. Residues can go on building up for thousands, so even a growth that isn't marked as still changing may later fall, or stop. By-products never return, one with a metal, Si or B but no C or H leaves no faster than its vapour pressure in that functional allows (where it isn't also a reactant, and the calculated solids and 100 Pa of O2 can make it up; RPBE's is often many powers of ten above the others', and can give false etching), and the face keeps its structure. In a cycle, residues stay on top and block the face, and a solid that their chemical potentials favour is only noted. The precursor was also run by itself, on the steps that all its cycles on this face share, and once more with its metal's carbides, nitrides, oxides and phosphides free to grow and one atomic layer of the film within reach. Any carbon of its own can also become graphite, with no barrier, in a third such run, and in no other. In those three its own O, and its N except on a nitride, are crowded as its other fragments are. No other solid has a surface of its own, so the model can miss the growth of an oxide that ends a real window. The cycles ended sooner only where they repeated exactly, or were very slow to integrate. Any others are marked as still changing if their deposit varied by over 5% plus 0.005 atoms a nm² in the last 30, unless they swing. A swing's mean can depend on the time steps. The metal and each calculated compound of the film's two elements can grow, with no barrier to nucleation or to mixing, though a bare metal atom reaches a compound only through its pure solid, and one atomic layer of the earlier film can react in each cycle, or in the whole of a reactant's run by itself. Many windows rest on that depth. Si or B that nothing takes up stays adsorbed, so its dose limits itself by assumption. Bare foreign adatoms that are under 1e-20 a site name no solid, unless the face also holds islands of them, or bare carbon chains. A gas whose solids weren't calculated is assumed to have another halide's vapour pressure: RuCl3 takes RuI3's. In rev-vdW-DF2 at 300 °C, 37 pairs of one metal's like chlorides, bromides and iodides, of which at least one was under 100 Pa, differed by a mean 0.8 powers of ten (6% of the free energy of vaporisation), and Mo's and Rh's fluorides by up to 4.", "crowding": "A fragment's binding weakens as in DFT's layers of it, or of one with the same two or more atoms other than H, and steeply beyond the densest, which a small cell can make too sharp for a large ligand. Any other, and NH3, is raised by the layer's spreading pressure times its van der Waals footprint, and if it's volatile by at most its binding. Any attraction in DFT's layers is left out, unless single atoms gather into islands. A gas with a calculated vapour pressure counts as volatile above 1e-4 Pa, a sharp switch that can itself start or stop the growth. Only this cycle's own layers lend their curves, so another cycle on this face may crowd the same fragment differently. A molecule that may lie on top of the layer takes almost no room, so one that evaporates slowly can pile up past a layer. A metal complex's saddle is raised as its reactants are, and any other by the mean of its two sides. There are no hydrogen bonds between unlike species, so NH3 and H2O are hindered too much. In 5678 of our rev-vdW-DF2 calculations of a fragment or a saddle in a layer of another, made after this rule was chosen, the mean rise was 0.52 eV, and 0.80 eV by this rule, whose mean error was 0.50 eV (77% of the rises' mean size). 40% of those layers were of O, CO, Cl or F, and 75% on pure metals. A full layer can jam, since a step's products need their whole size in it, which can give a false lack of growth. Growth can be very sensitive to those sizes: making one residue 7% smaller cut one cycle's a hundredfold, and giving fragments that differ only in H their own sizes, in place of one, moved some onsets by over 200 K, in several functionals alike. The model also assumes that H crowds only H, that bare metal atoms crowd only each other, that a co-reactant's own O, N, halogen, Si, B, Al or Zn species crowd only each other (but for O beside a halide or oxide precursor), and that all the rest crowd each other. In DFT's layers those groups do crowd each other. The assumption stands in for a real layer's defects and for reactions on top of it, so the groups' amounts can add up to more than a real face holds. One further run has a single group. Where a layer was calculated in two cells, and its lone fragment binds more strongly in the wider one than in the narrower, that gain is left out, as is any smaller repulsion."}, "checks_against_measurements": ["This model missed our pass mark against published processes (70% of each outcome right, and temperatures within 50 K, better than guessing their median and 75% in order). So did an earlier version, whose cases guided its changes. It ran at its own doses, on flat faces, and is fitted to no case, but wasn't built blind to any. Growth counted, self-limited or not, at any temperature that the paper tried, unless one foreign solid stayed favoured. The figures are rev-vdW-DF2's. Its new cases are too few for a pass. Of 6 processes that grew the metal, it grew it in 3, but all of those are just old cases with one more dose. In 6 that grew an oxide or a nitride, it grew no metal, but nothing else either. For 7 precursors, its temperatures of decomposition were a mean 219 K from the published ones (42% of the absolute temperature; +162 K with its sign), or 120 K (23%; +40 K) if their carbon can become graphite, against 85 K for guessing their median. Many of the published ones are only upper bounds, and one is disputed. On the old cases, which are no test of the changes, it grew the metal in 19 of the 24 that did (RPBE in 4, and rev-vdW-DF2 in 2 if every adsorbate crowds every other), and wrongly in 3 of the 11 that didn't. It was off by 78 K (16%; +58 K) in 18 lowest reported temperatures of growth, against 47 K for guessing, and by 267 K (50%; +255 K) in 8 of decomposition, or 126 K (24%; +37 K) with graphite, against 86 K. Temperatures outside 50 to 650 °C count as those ends, and without graphite 9 of the 15 precursors didn't decompose below 650 °C. Most of the processes that grew the metal burn the ligands of Ru, Rh or Ir, and none confirms the model's growth from a chloride, or of a silicide or an aluminide.", "Against the tabulated enthalpies of 26 whole reactions of 12 precursors (halides, carbonyls and RuO₄), for each molecule of precursor, the mean absolute error was 1.57 eV (47% of the mean size) in rev-vdW-DF2, 1.59 (47%) in r²SCAN+rVV10, 1.94 (57%) in optB88-vdW and 1.76 (52%) in RPBE. Every one was too far uphill in every method, so the methods' spread doesn't show this error. VASP repeated three of them in all but RPBE, and was a further 0.05 to 0.36 eV uphill (2% to 13% of the error). In rev-vdW-DF2, 93 differences between them of over 0.3 eV (5.1 on average) were 15% off, and 95% had the right sign. So rev-vdW-DF2 missed our pass mark (0.5 eV and 15%). For 3 that burn two precursors' ligands, the mean absolute error was 5.53 eV (8.9% of the mean size) in rev-vdW-DF2, 4.46 (7.1%) in r²SCAN+rVV10, 5.67 (9.1%) in optB88-vdW and 4.88 (7.8%) in RPBE. So rev-vdW-DF2 missed our pass mark (the same).", "Against 15 barriers of small molecules on Ru, Rh, Ir and NiAl, derived from measurements (three are those of functionals that match molecular beams, one of them RPBE), the mean absolute error was 0.41 eV (46% of the mean size) in rev-vdW-DF2, 0.50 (55%) in r²SCAN+rVV10, 0.35 (39%) in optB88-vdW and 0.16 (18%) in RPBE. On average rev-vdW-DF2 put the 7 from the gas 0.56 eV (77%) too low, the 5 splittings on the surface 0.29 eV (31%) too low and the 3 recombinations 0.28 eV (22%) too high. In rev-vdW-DF2, 29 differences between them of over 0.2 eV (0.87 on average) were 58% off, and 86% had the right sign. So rev-vdW-DF2 missed our pass mark (0.2 eV and 25%, with differences under 50% off and 85% right in sign). RPBE met it. Trends between faces are barely tested. No measured case had a halogen, a precursor or a large ligand, or was on Mo or a silicide.", "Against 9 binding energies of H, O and small molecules on Ru, Rh and Ir, derived from measurements, the mean absolute error was 0.33 eV (29% of the mean size) in rev-vdW-DF2, 0.49 (43%) in r²SCAN+rVV10, 0.33 (29%) in optB88-vdW and 0.29 (25%) in RPBE. In rev-vdW-DF2, all of them were too strong. RPBE's error is mostly that of NH₃ and two alkanes, which it binds too weakly or not at all. In rev-vdW-DF2, 7 differences between them of over 0.2 eV (0.61 on average) were 25% off, and 100% had the right sign. So rev-vdW-DF2 missed our pass mark (0.2 eV and 25%, with differences under 50% off and 85% right in sign). Trends between faces are barely tested. No measured case had a halogen, a precursor or a large ligand, or was on Mo or a compound."], "this_network": {"fragments": 75, "steps": {"with a saddle": 88, "with an estimated top": 6, "dropped, since a fragment of theirs falls apart by itself": 1}, "layers": 14}, "how_steps_are_given": "Each functional's list is the reaction energy and the barrier (electronic, in eV), and log10 of the rate constant per second at 200, 300 and 400 °C. All are for the bare face, and count from reactants that lie apart, so crowding changes them. A rate is the constant times each reactant's coverage, and a landing's is for one site at its dose's pressure. The bonds and the prefactor are rev-vdW-DF2's, and the prefactor goes with the electronic barrier at 300 °C. The lists of fastest steps rank only scissions, chosen transfers and desorption, and not additions or most other reverse steps, which may be faster.", "cycle": {"simulation": "rev-vdW-DF2's at 400 °C", "outcome": "self-limited growth", "its last cycle's balance for each Ru atom, to two figures, without traces but with side reactions, which an endless supply of gas can make huge": "Ru(C6H6)(chd)(g) + 2300 SiHCl3(g) → 0.16 Ru2Si3(s) + 0.68 RuSi(s) + 2 C6H6(g) + 530 SiCl4(g) + 1700 SiCl2(g) + 530 H2(g) + 1200 HCl(g)", "route": "One closed route along that cycle's net flows, for one unit of RuSi. Others run beside it, so its net reaction needn't be the balance. On balance this route takes up no H2.", "net": {"reaction": "Ru(C6H6)(chd)(g) + 2 SiHCl3(g) → RuSi(s) + 2 C6H6(g) + SiCl4(g) + H2(g) + 2 HCl(g)", "electronic energy, and free energy at 200, 300 and 400 °C with each gas at 1 bar, in eV": {"rev-vdW-DF2": [-0.75, -2.82, -3.19, -3.57], "r²SCAN+rVV10": [-0.64, -2.71, -3.08, -3.46], "optB88-vdW": [-0.59, -2.66, -3.04, -3.41], "RPBE": [-1.01, -3.08, -3.46, -3.83]}, "agreement": "The functionals agree on the sign at 300 °C, where they differ by up to 0.42 eV, or 13% of its mean size.", "by_other_methods": {"about": "Enthalpy at 298 K, partly from measurement. The gases and the solid's free atoms are in each method, in Gaussians, with rev-vdW-DF2's vibrations. The atoms condense by their elements' measured enthalpies of sublimation (CRC Handbook, 2000), and a compound forms from its elements in rev-vdW-DF2. It has no spin–orbit coupling, whose lowering of a heavy atom would put deposition further downhill. No rate or simulation uses it. Against the tabulated enthalpies of 12 reductions of gaseous halides and oxides by H₂, the mean absolute error was 0.46 eV (20% of the mean size) in ωB97M-V, 0.55 (23%) in ωB97M(2) and 0.35 (15%) in CCSD(T). So ωB97M-V missed our pass mark (0.5 eV and 15%). On the 26 reactions by which the slabs' methods were checked, the mean absolute error was 0.72 eV (21% of the mean size) in ωB97M-V, 0.85 (25%) in ωB97M(2) and 0.32 (9.4%) in CCSD(T). On the 3 that burn ligands, the mean absolute error was 1.68 eV (2.7% of the mean size) in ωB97M-V, 1.68 (2.7%) in ωB97M(2) and 0.32 (2.1%) in CCSD(T) (on the 1 that gave a value). No scored case had Rh or Ir.", "enthalpy_at_25_°C_eV": {"CCSD(T)": -0.66, "ωB97M-V": -1.11, "ωB97M(2)": -0.22}}}, "doses": [{"dose": "Ru(C6H6)(chd)", "sum": "Ru2Si3(s) + Ru(C6H6)(chd)(g) → 3 RuSi(s) + C6H6(g) + cyclo[CCCHCHCHCH]* + 2 H2(g)", "steps": [{"step": "Ru(C6H6)(chd)(g) → Ru(C6H6)(chd)*", "rev-vdW-DF2": [-0.84, 0.0, 3.7, 3.7, 3.6], "r²SCAN+rVV10": [-1.0, 0.0, 3.7, 3.7, 3.6], "optB88-vdW": [-0.91, 0.0, 3.7, 3.7, 3.6], "RPBE": [0.45, 0.45, -6.2, -5.2, -4.4]}, {"step": "Ru(C6H6)(chd)* → Ru(cyclo[CH2CHCHCHCHCH])(C6H6)* + H*", "rev-vdW-DF2": [-0.71, 0.58, 7.6, 8.5, 9.2], "r²SCAN+rVV10": [-0.67, 0.62, 7.1, 8.1, 8.9], "optB88-vdW": [-0.46, 0.59, 7.5, 8.4, 9.1], "RPBE": [0.91, 0.91, 3.0, 4.5, 5.6], "bonds_at_the_saddle": "C–H 1.69 Å", "log10_prefactor": 13.6}, {"step": "Ru(cyclo[CH2CHCHCHCHCH])(C6H6)* → Ru(C6H6)* + cyclo[CH2CHCHCHCHCH]*", "rev-vdW-DF2": [-1.2, 1.06, 3.4, 5.4, 6.7], "r²SCAN+rVV10": [-1.41, 1.09, 3.1, 5.1, 6.5], "optB88-vdW": [-1.3, 0.94, 4.7, 6.4, 7.6], "RPBE": [-1.9, 0.73, 6.8, 8.2, 9.1], "bonds_at_the_saddle": "Ru–C 3.52 Å", "log10_prefactor": 14.6}, {"step": "Ru(C6H6)* → Ru(cyclo[CCHCHCHCHCH])* + H*", "rev-vdW-DF2": [1.34, 1.7, -4.2, -1.3, 0.7], "r²SCAN+rVV10": [1.43, 1.88, -6.1, -2.9, -0.6], "optB88-vdW": [1.44, 1.78, -5.0, -2.0, 0.2], "RPBE": [1.68, 2.01, -7.5, -4.0, -1.6], "bonds_at_the_saddle": "C–H 1.67 Å", "log10_prefactor": 13.7}, {"step": "Ru(cyclo[CCHCHCHCHCH])* → Ru* + cyclo[CCHCHCHCHCH]*", "rev-vdW-DF2": [0.67, 1.2, 0.2, 2.4, 3.9], "r²SCAN+rVV10": [0.53, 1.39, -1.8, 0.7, 2.5], "optB88-vdW": [0.53, 1.05, 1.7, 3.6, 5.0], "RPBE": [0.76, 1.4, -2.0, 0.6, 2.4], "bonds_at_the_saddle": "Ru–C 2.42 Å", "log10_prefactor": 12.9}, {"step": "cyclo[CH2CHCHCHCHCH]* → C6H6* + H*", "rev-vdW-DF2": [-0.01, 0.78, 7.3, 8.5, 9.3], "r²SCAN+rVV10": [-0.01, 0.85, 6.5, 7.8, 8.8], "optB88-vdW": [-0.03, 0.76, 7.4, 8.6, 9.5], "RPBE": [-0.05, 0.71, 8.0, 9.1, 9.9], "bonds_at_the_saddle": "C–H 1.46 Å", "log10_prefactor": 15.3}, {"step": "C6H6* → C6H6(g)", "rev-vdW-DF2": [0.74, 0.74, 9.3, 10.6, 11.4], "r²SCAN+rVV10": [0.82, 0.82, 8.5, 9.9, 10.8], "optB88-vdW": [0.64, 0.64, 10.4, 11.5, 12.2], "RPBE": [-0.68, 0.0, 13.0, 13.1, 13.1], "log10_prefactor": 17.1}, {"step": "cyclo[CCHCHCHCHCH]* → cyclo[CCCHCHCHCH]* + H*", "rev-vdW-DF2": [0.55, 0.93, 4.7, 6.3, 7.4], "r²SCAN+rVV10": [0.63, 1.01, 3.9, 5.6, 6.8], "optB88-vdW": [0.55, 0.96, 4.4, 6.0, 7.1], "RPBE": [0.35, 0.74, 6.7, 7.9, 8.7], "bonds_at_the_saddle": "C–H 1.69 Å", "log10_prefactor": 14.4}, {"step": "2 H* → H2*", "times": "2", "rev-vdW-DF2": [0.1, 0.2, 10.9, 11.2, 11.5], "r²SCAN+rVV10": [0.07, 0.17, 11.2, 11.5, 11.7], "optB88-vdW": [0.12, 0.24, 10.4, 10.8, 11.2], "RPBE": [0.05, 0.16, 11.3, 11.6, 11.8], "bonds_at_the_saddle": "H–H 1.32 Å", "log10_prefactor": 12.9}, {"step": "H2* → H2(g)", "times": "2", "rev-vdW-DF2": [0.35, 0.35, 11.5, 12.1, 12.4], "r²SCAN+rVV10": [0.48, 0.48, 10.1, 10.9, 11.4], "optB88-vdW": [0.26, 0.26, 12.5, 12.8, 13.1], "RPBE": [0.13, 0.13, 13.0, 13.1, 13.1], "log10_prefactor": 15.1}, {"step": "Ru* → Ru(s)", "reaction_energy_eV": {"rev-vdW-DF2": -1.86, "r²SCAN+rVV10": -1.65, "optB88-vdW": -1.77, "RPBE": -1.63}}, {"step": "Ru2Si3(s) → 2 RuSi(s) + Si*", "times": "3/2", "reaction_energy_eV": {"rev-vdW-DF2": 0.74, "r²SCAN+rVV10": 0.75, "optB88-vdW": 0.87, "RPBE": 0.83}}, {"step": "2/3 Ru(s) + Si* → 1/3 Ru2Si3(s)", "times": "3/2", "reaction_energy_eV": {"rev-vdW-DF2": -1.12, "r²SCAN+rVV10": -1.31, "optB88-vdW": -1.09, "RPBE": -1.26}}]}, {"dose": "SiHCl3", "sum": "cyclo[CCCHCHCHCH]* + 2 SiHCl3(g) → C6H6(g) + SiCl4(g) + SiCl2*", "steps": [{"step": "SiHCl3(g) → SiHCl3*", "times": "2", "rev-vdW-DF2": [-0.39, 0.0, 4.8, 4.8, 4.6], "r²SCAN+rVV10": [-0.52, 0.0, 4.8, 4.8, 4.8], "optB88-vdW": [-0.43, 0.0, 4.8, 4.8, 4.8], "RPBE": [0.53, 0.53, -4.4, -3.2, -2.3]}, {"step": "SiHCl3* → SiCl3* + H*, with no saddle by assumption", "times": "2", "note": "Many starts of SiHCl3* fell apart as they relaxed on the learned potential PET-MAD, so the simulation lets it split and rejoin with no saddle, beside any path that has one. DFT didn't test that.", "reaction_energy_eV": {"rev-vdW-DF2": -1.3, "r²SCAN+rVV10": -1.28, "optB88-vdW": -1.22, "RPBE": -1.13}}, {"step": "cyclo[CCCHCHCHCH]* + H* → cyclo[CCHCHCHCHCH]*", "rev-vdW-DF2": [-0.55, 0.37, 8.6, 9.3, 9.8], "r²SCAN+rVV10": [-0.63, 0.38, 8.6, 9.3, 9.8], "optB88-vdW": [-0.55, 0.41, 8.2, 9.0, 9.5], "RPBE": [-0.35, 0.39, 8.4, 9.1, 9.7], "bonds_at_the_saddle": "C–H 1.69 Å", "log10_prefactor": 12.6}, {"step": "cyclo[CCHCHCHCHCH]* + H* → C6H6*", "rev-vdW-DF2": [-0.36, 0.76, 5.3, 6.7, 7.7], "r²SCAN+rVV10": [-0.3, 0.88, 4.1, 5.7, 6.9], "optB88-vdW": [-0.34, 0.77, 5.3, 6.7, 7.7], "RPBE": [-0.38, 0.51, 8.0, 9.0, 9.7], "bonds_at_the_saddle": "C–H 1.76 Å", "log10_prefactor": 13.4}, {"step": "C6H6* → C6H6(g)", "values": "as above"}, {"step": "SiCl3* → SiCl2* + Cl*", "rev-vdW-DF2": [0.38, 0.8, 4.7, 6.2, 7.2], "r²SCAN+rVV10": [0.47, 0.9, 3.7, 5.3, 6.5], "optB88-vdW": [0.44, 0.8, 4.7, 6.2, 7.3], "RPBE": [0.43, 0.81, 4.7, 6.2, 7.2], "bonds_at_the_saddle": "Si–Cl 4.38 Å", "log10_prefactor": 13.2}, {"step": "SiCl3* + Cl* → SiCl4*", "note": "Its top is the highest of several saddles.", "rev-vdW-DF2": [1.08, 1.71, -5.8, -2.6, -0.4], "r²SCAN+rVV10": [1.01, 1.73, -6.0, -2.8, -0.5], "optB88-vdW": [0.97, 1.69, -5.6, -2.4, -0.2], "RPBE": [0.61, 1.72, -5.9, -2.7, -0.4], "bonds_at_the_saddle": "Si–Cl 2.15 Å", "log10_prefactor": 12.5}, {"step": "SiCl4* → SiCl4(g)", "rev-vdW-DF2": [0.42, 0.42, 11.8, 12.4, 12.8], "r²SCAN+rVV10": [0.52, 0.52, 10.7, 11.4, 11.9], "optB88-vdW": [0.51, 0.51, 10.8, 11.6, 12.1], "RPBE": [-0.4, 0.0, 13.0, 13.1, 13.1], "log10_prefactor": 16.0}]}, {"dose": "H2", "sum": "2 RuSi(s) + SiCl2* + H2(g) → Ru2Si3(s) + 2 HCl(g)", "steps": [{"step": "SiCl2* → SiCl* + Cl*", "rev-vdW-DF2": [0.42, 0.55, 6.7, 7.8, 8.5], "r²SCAN+rVV10": [0.42, 0.59, 6.4, 7.5, 8.2], "optB88-vdW": [0.49, 0.58, 6.4, 7.5, 8.2], "RPBE": [0.52, 0.65, 5.6, 6.9, 7.7], "bonds_at_the_saddle": "Si–Cl 2.58 Å", "log10_prefactor": 12.6}, {"step": "H2(g) → H2*", "rev-vdW-DF2": [-0.35, 0.0, 5.8, 5.7, 5.7], "r²SCAN+rVV10": [-0.48, 0.0, 5.8, 5.7, 5.7], "optB88-vdW": [-0.26, 0.0, 5.8, 5.7, 5.7], "RPBE": [-0.13, 0.0, 4.9, 4.8, 4.8]}, {"step": "SiCl* → Cl* + Si*", "rev-vdW-DF2": [0.71, 0.82, 3.9, 5.4, 6.5], "r²SCAN+rVV10": [0.86, 0.99, 2.1, 4.0, 5.2], "optB88-vdW": [0.72, 0.79, 4.2, 5.7, 6.7], "RPBE": [1.0, 1.05, 1.4, 3.4, 4.7], "bonds_at_the_saddle": "Si–Cl 2.49 Å", "log10_prefactor": 12.6}, {"step": "H2* → 2 H*", "rev-vdW-DF2": [-0.1, 0.09, 12.7, 12.8, 12.8], "r²SCAN+rVV10": [-0.07, 0.09, 12.7, 12.8, 12.8], "optB88-vdW": [-0.12, 0.12, 12.4, 12.5, 12.6], "RPBE": [-0.05, 0.1, 12.6, 12.7, 12.8], "bonds_at_the_saddle": "H–H 1.32 Å", "log10_prefactor": 13.6}, {"step": "Cl* + H* → HCl*", "times": "2", "rev-vdW-DF2": [0.74, 0.8, 4.9, 6.3, 7.3], "r²SCAN+rVV10": [0.75, 0.88, 4.0, 5.6, 6.6], "optB88-vdW": [0.72, 0.8, 4.8, 6.2, 7.2], "RPBE": [0.59, 0.74, 5.5, 6.8, 7.7], "bonds_at_the_saddle": "Cl–H 1.51 Å", "log10_prefactor": 13.3}, {"step": "HCl* → HCl(g)", "times": "2", "rev-vdW-DF2": [0.25, 0.25, 11.9, 12.2, 12.4], "r²SCAN+rVV10": [0.33, 0.33, 11.1, 11.6, 11.9], "optB88-vdW": [0.25, 0.25, 11.9, 12.2, 12.4], "RPBE": [-0.18, 0.0, 13.0, 13.1, 13.1], "log10_prefactor": 14.5}, {"step": "2 RuSi(s) + Si* → Ru2Si3(s)", "reaction_energy_eV": {"rev-vdW-DF2": -0.74, "r²SCAN+rVV10": -0.75, "optB88-vdW": -0.87, "RPBE": -0.83}}]}]}, "competing_reactions": {"fastest_steps_of_each_reactant_and_ligand": {"Ru(C6H6)(chd)*": [{"step": "Ru(C6H6)(chd)* → Ru(C6H6)(chd)(g)", "rev-vdW-DF2": [0.84, 0.84, 9.1, 10.6, 11.5], "r²SCAN+rVV10": [1.0, 1.0, 7.5, 9.2, 10.4], "optB88-vdW": [0.91, 0.91, 8.3, 9.9, 11.0], "RPBE": [-0.45, 0.0, 13.0, 13.1, 13.1], "log10_prefactor": 18.0}, {"step": "Ru(C6H6)(chd)* → Ru(cyclo[CCHCHCHCHCH])(chd)* + H*", "rev-vdW-DF2": [-1.32, 0.48, 8.1, 8.9, 9.4], "r²SCAN+rVV10": [-1.39, 0.49, 8.0, 8.7, 9.3], "optB88-vdW": [-1.26, 0.52, 7.6, 8.5, 9.0], "RPBE": [-0.32, 0.73, 5.4, 6.6, 7.5], "bonds_at_the_saddle": "C–H 1.46 Å", "log10_prefactor": 13.0}, {"step": "Ru(C6H6)(chd)* → Ru(cyclo[CH2CHCHCHCHCH])(C6H6)* + H*", "values": "as above"}], "SiHCl3*": [{"step": "SiHCl3* → SiHCl3(g)", "rev-vdW-DF2": [0.39, 0.39, 12.4, 13.0, 13.1], "r²SCAN+rVV10": [0.52, 0.52, 11.0, 11.8, 12.3], "optB88-vdW": [0.43, 0.43, 12.1, 12.7, 13.0], "RPBE": [-0.53, 0.0, 13.0, 13.1, 13.1], "log10_prefactor": 16.4}, {"step": "SiHCl3* → SiCl3* + H*", "note": "Its top isn't a converged saddle, but is held where a learned potential's was.", "rev-vdW-DF2": [-1.3, 0.03, 11.9, 11.9, 12.0], "r²SCAN+rVV10": [-1.28, 0.07, 11.5, 11.6, 11.7], "optB88-vdW": [-1.22, 0.0, 12.2, 12.2, 12.2], "RPBE": [-1.13, 0.0, 13.0, 13.1, 13.1], "log10_prefactor": 12.2}, {"step": "SiHCl3* → SiHCl2* + Cl*", "note": "Its top is the highest of several saddles.", "rev-vdW-DF2": [-1.06, 0.62, 5.7, 6.9, 7.7], "r²SCAN+rVV10": [-1.02, 0.69, 5.0, 6.3, 7.2], "optB88-vdW": [-0.92, 0.66, 5.3, 6.5, 7.4], "RPBE": [-0.87, 0.96, 2.1, 3.9, 5.1], "bonds_at_the_saddle": "Cl–Si 2.15 Å", "log10_prefactor": 12.3}], "H2*": [{"step": "H2* → 2 H*", "values": "as above"}, {"step": "H2* → H2(g)", "values": "as above"}], "chd*": [{"step": "chd* → cyclo[CH2CHCHCHCHCH]* + H*", "rev-vdW-DF2": [0.16, 0.89, 5.6, 7.0, 7.9], "r²SCAN+rVV10": [0.17, 0.97, 4.8, 6.3, 7.3], "optB88-vdW": [0.19, 0.91, 5.4, 6.8, 7.7], "RPBE": [0.33, 0.97, 4.8, 6.3, 7.3], "bonds_at_the_saddle": "C–H 1.65 Å", "log10_prefactor": 14.8}, {"step": "chd* → chd(g)", "rev-vdW-DF2": [1.53, 1.53, 2.6, 5.3, 7.1], "r²SCAN+rVV10": [1.67, 1.67, 1.2, 4.1, 6.1], "optB88-vdW": [1.41, 1.41, 3.9, 6.4, 8.1], "RPBE": [0.05, 0.05, 13.0, 13.1, 13.1], "log10_prefactor": 18.8}], "C6H6*": [{"step": "C6H6* → C6H6(g)", "values": "as above"}, {"step": "C6H6* → cyclo[CCHCHCHCHCH]* + H*", "rev-vdW-DF2": [0.36, 1.12, 3.2, 5.1, 6.4], "r²SCAN+rVV10": [0.3, 1.18, 2.6, 4.6, 6.0], "optB88-vdW": [0.34, 1.11, 3.4, 5.2, 6.5], "RPBE": [0.38, 0.89, 5.8, 7.2, 8.2], "bonds_at_the_saddle": "C–H 1.76 Å", "log10_prefactor": 15.0}]}, "the_precursor_alone": {"about": "One dose and purge of the precursor on the clean face at 400 °C, in rev-vdW-DF2's simulation.", "gases_given_off_less_taken_up_per_nm2": {"H2(g)": 2.6, "Ru(C6H6)(chd)(g)": -1.5, "C6H6(g)": 0.75}, "left_on_each_nm2": {"cyclo[CCCHCHCHCH]*": 1.2, "Ru(cyclo[CH2CHCHCHCHCH])*": 0.84, "CCHCHCHC*": 0.19, "C2*": 0.1}, "one_of_its_routes": "Ru(C6H6)(chd)(g) → Ru(cyclo[CH2CHCHCHCHCH])* + cyclo[CCCHCHCHCH]* + 3/2 H2(g)", "steps": [{"step": "Ru(C6H6)(chd)(g) → Ru(C6H6)(chd)*", "values": "as above"}, {"step": "Ru(C6H6)(chd)* → Ru(cyclo[CCHCHCHCHCH])(chd)* + H*", "values": "as above"}, {"step": "Ru(cyclo[CCHCHCHCHCH])(chd)* → Ru(chd)* + cyclo[CCHCHCHCHCH]*", "rev-vdW-DF2": [0.22, 0.87, 3.9, 5.6, 6.7], "r²SCAN+rVV10": [0.14, 0.92, 3.4, 5.1, 6.3], "optB88-vdW": [0.18, 0.76, 5.1, 6.5, 7.5], "RPBE": [-0.03, 0.56, 7.3, 8.3, 9.1], "bonds_at_the_saddle": "Ru–C 2.48 Å", "log10_prefactor": 13.2}, {"step": "Ru(chd)* → Ru(cyclo[CH2CHCHCHCHCH])* + H*", "rev-vdW-DF2": [0.09, 0.43, 9.7, 10.3, 10.8], "r²SCAN+rVV10": [0.08, 0.42, 9.9, 10.5, 10.9], "optB88-vdW": [0.16, 0.53, 8.6, 9.4, 10.0], "RPBE": [0.2, 0.48, 9.2, 9.9, 10.4], "bonds_at_the_saddle": "C–H 1.46 Å", "log10_prefactor": 14.1}, {"step": "cyclo[CCHCHCHCHCH]* → cyclo[CCCHCHCHCH]* + H*", "values": "as above"}, {"step": "2 H* → H2*", "times": "3/2", "values": "as above"}, {"step": "H2* → H2(g)", "times": "3/2", "values": "as above"}]}, "by_thermodynamics": {"about": "Each reactant's most favourable overall reaction by itself or with the film, whatever its rate, among the calculated solids and this network's gases, by rev-vdW-DF2's free energy at 300 °C.", "Ru(C6H6)(chd)": {"reaction": "Ru(C6H6)(chd)(g) → Ru(s) + 17/2 C(s) + 7/2 CH4(g)", "electronic energy, and free energy at 200, 300 and 400 °C with each gas at 1 bar, in eV": {"rev-vdW-DF2": [-5.39, -7.0, -7.3, -7.58], "r²SCAN+rVV10": [-5.57, -7.17, -7.47, -7.75], "optB88-vdW": [-5.54, -7.15, -7.45, -7.73], "RPBE": [-4.44, -6.05, -6.35, -6.63]}, "agreement": "The functionals agree on the sign at 300 °C, where they differ by up to 1.12 eV, or 16% of its mean size."}, "SiHCl3": {"reaction": "1/2 RuSi(s) + SiHCl3(g) → 1/4 Ru2Si3(s) + 3/4 SiCl4(g) + 1/2 H2(g)", "electronic energy, and free energy at 200, 300 and 400 °C with each gas at 1 bar, in eV": {"rev-vdW-DF2": [-0.15, -0.22, -0.23, -0.24], "r²SCAN+rVV10": [-0.12, -0.19, -0.2, -0.21], "optB88-vdW": [-0.15, -0.21, -0.22, -0.23], "RPBE": [-0.06, -0.13, -0.13, -0.14]}, "agreement": "The functionals agree on the sign at 300 °C, where they differ by up to 0.10 eV, or 51% of its mean size."}, "H2": "none"}, "decomposition_in_the_gas": {"method": "Single points in Gaussian bases in our DFT code, on PBE0-D3(BJ) structures, for the single steps that a search with the learned potential OrbMol-v2 found likeliest. Saddles have transition-state theory's rates, and bonds that break without one a ceiling, from rejoining at every collision. The rates are for 10 Pa of the vapour in 100 Pa of N2, and are forward ones alone, so less is lost where the products rejoin. Surfaces, chains and routes of several steps aren't counted, and can be far faster. Against 5 measured rates of silanes' and aluminium alkyls' eliminations at high pressure, the rates were off by a mean factor of 18.1 in ωB97M-V, 19.8 in PBE0-D3(BJ) and 86.0 in r²SCAN-D4. As free-energy barriers, in ωB97M-V, 8 differences between them of over 0.2 eV (0.68 on average) were 29% off, and 100% had the right sign. So ωB97M-V missed our pass mark (tenfold, with differences under 50% off and 85% right in sign). No transition metal's rate was checked, nor the slowing at low pressure. These rates aren't in the simulation.", "Ru(C6H6)(chd)": {"fastest_at_400_°C": "Ru(C6H6)(chd) → Ru(chd) + C6H6", "doubts": ["A cyclic diene can pass its hydrogens to the metal and on to another ligand, or lose them as H2, in several steps, which the total lacks.", "Some of these results are doubtful; see the notes after them."], "log10 of a ceiling on the calculated channels' forward rate per second at 200, 300 and 400 °C": {"ωB97M-V": [-14.0, -8.3, -4.3], "PBE0-D3(BJ)": [-14.0, -8.3, -4.3], "r²SCAN-D4": [-15.0, -9.1, -5.0], "ωB97M(2)": [-20.2, -13.4, -8.6], "CCSD(T)": [-17.6, -11.3, -6.8]}, "notes_on_the_results": {"doubts": ["ωB97M-V's energy of Ru(C6H6)(chd) → Ru(chd) + C6H6 is 33 kJ/mol below CCSD(T)'s 338 (both electronic), so the main value is unsure.", "The energy of Ru(C6H6)(chd) → Ru(chd) + C6H6 by ωB97M(2) lies 47 kJ/mol outside the other functionals' 305 to 314 (all electronic). Either side may be wrong."]}}, "SiHCl3": {"fastest_at_400_°C": "SiHCl3 → SiCl2 + HCl", "log10 of the calculated channels' forward rate per second at 200, 300 and 400 °C": {"ωB97M-V": [-18.0, -12.5, -8.6], "PBE0-D3(BJ)": [-16.2, -11.0, -7.4], "r²SCAN-D4": [-15.6, -10.5, -7.0], "ωB97M(2)": [-18.8, -13.1, -9.2], "CCSD(T)": [-18.4, -12.8, -8.9]}}, "H2": {"fastest_at_400_°C": "H2 → 2 H", "log10 of a ceiling on the calculated channels' forward rate per second at 200, 300 and 400 °C": {"ωB97M-V": [-39.8, -31.6, -25.8], "PBE0-D3(BJ)": [-38.0, -30.1, -24.5], "r²SCAN-D4": [-39.4, -31.3, -25.6], "ωB97M(2)": [-39.8, -31.6, -25.8], "CCSD(T)": [-40.2, -31.9, -26.1]}}}}, "simulated_growth": {"about": "Simulated every 25 °C. Growth is the metal's atoms a nm² in the last cycle, and counts from 0.15. It's unlimited, as in chemical vapour deposition, if it's over 30 or if a dose of the precursor by itself still deposits over a quarter as much after 200 to 1,900 s of it, on the shared steps, which lack any traps or routes that this cycle's add. That deposit may then still be changing, by tenfold or more. What one reactant deposits otherwise is named at about that share, and etching is a net loss of the metal. Such rates assume an endless supply of gas. Self-limited growth needn't be saturated, since the cycle may clear the residues that stop a reactant by itself. A window is where growth is self-limited, the metal's share of the deposit is within 9 at.% of the film's, the precursor doesn't go on depositing with its residues, and no foreign solid is named. One is named only if it's favoured at the end of every dose (in unlimited growth, of the precursor's), among the elements and the incomplete set of compounds, nearly all binary, that were calculated. The face also has to hold over one atom a nm² of each of its foreign elements, even if only in whole ligands, so a solid may be favoured within a window too. Of several, the one that gains most for each of its atoms is named, though another may be more stable. All four functionals put every checked deposition from a halide, a carbonyl or RuO4 too far uphill, by about half of its enthalpy's mean size, so a lack of growth, or etching, may be false even where they agree.", "doubt": "At 400 and 575 to 650 °C in rev-vdW-DF2; 425 to 475 °C in r²SCAN+rVV10 the deposit's ratio of Si to Ru is over an eighth off 1, so some or all of it is another silicide or the metal, though it counts as RuSi. Any metal from the precursor by itself grows at this compound face's rates, though it would soon cover the face, so such growth may be false. The precursor's carbon has no sink in the model's main runs, so any that stays shuts the face, and limits the growth by assumption. A lack of deposition by the precursor alone, or a window's upper end, is therefore no sign that it's stable. In the other limit, if its carbon can also become graphite with no barrier, which may be too easy, the precursor alone first goes on depositing at 425 °C in rev-vdW-DF2. Only bare C atoms and chains become graphite, so any other fragments can jam the face, and delay that by over 100 K. In rev-vdW-DF2 at 300 to 375 °C a dose converts or removes nearly all of the main solid in the one layer within reach, so with a deeper reach it might go on.", "rev-vdW-DF2": {"°C": [100, 150, 200, 250, 300, 350, 400], "Ru in a cycle": [0, 0, 0, 0, 0, 0.099, 0.81], "Si in a cycle": [0, 0, 0, 0.0056, 0.0071, 0.14, 0.94], "Ru from the precursor alone, with no sink for its carbon": [0, 0, 0, 0, 0, 0, 0.024], "Ru from the precursor alone, if its residues can form solids, and its carbon graphite, with no barrier": [0, 0, 0, 0, 0, 0.0051, 0.069], "still_changing_in_the_last_cycle": "250 °C", "C left in broken ligands by its first dose": [8.5, 6.5, 6.3, 6.1, 6.5, 8.5, 8.7], "at_350_°C_where_the_cycles_give_no_growth": {"left_on_each_nm2": {"Ru(cyclo[CH2CHCHCHCHCH])*": 2.6}, "most_limiting_step": "Ru(cyclo[CH2CHCHCHCHCH])* → Ru* + cyclo[CH2CHCHCHCHCH]*, in the dose and purge of SiHCl3. Its barrier on the bare face is 1.92 eV. Made ten times faster both ways, it raises the growth a few cycles later from 0.099 to 0.66, the most of 25 tried that pile up no residue. Over the last 20 of 200 more cycles the mean growth is 0.66 with that haste, and 0.099 without. It makes a bare adatom, which real growth may not need."}}, "r²SCAN+rVV10": {"°C": [100, 150, 200, 250, 300, 350, 400], "Ru in a cycle": [0, 0, 0, 0, 0, 0.035, 0.41], "Si in a cycle": [0, 0, 0, 0, 0, 0.052, 0.58], "Ru from the precursor alone, with no sink for its carbon": [0, 0, 0, 0, 0, 0, 0.025], "Ru from the precursor alone, if its residues can form solids, and its carbon graphite, with no barrier": [0, 0, 0, 0, 0, 0, 0.038], "C left in broken ligands by its first dose": [9.8, 9.2, 6.7, 6.6, 6.4, 6.4, 7.0], "at_375_°C_where_the_cycles_give_no_growth": {"left_on_each_nm2": {"Ru(cyclo[CH2CHCHCHCHCH])*": 2.6, "Si*": 0.2}, "most_limiting_step": "Ru(cyclo[CH2CHCHCHCHCH])* → Ru* + cyclo[CH2CHCHCHCHCH]*, in the dose and purge of SiHCl3. Its barrier on the bare face is 1.97 eV. Made ten times faster both ways, it raises the growth a few cycles later from 0.14 to 0.81, the most of 29 tried that pile up no residue. Over the last 20 of 200 more cycles the mean growth is 0.81 with that haste, and 0.14 without. It makes a bare adatom, which real growth may not need."}}, "optB88-vdW": {"°C": [100, 150, 200, 250, 300, 350, 400], "Ru in a cycle": [0, 0, 0, 0.011, 0.12, 1.1, 2.3], "Si in a cycle": [0, 0, 0, 0.016, 0.14, 1.0, 0.6], "Ru from the precursor alone, with no sink for its carbon": [0, 0, 0, 0, 0.0091, 0.015, 0], "Ru from the precursor alone, if its residues can form solids, and its carbon graphite, with no barrier": [0, 0, 0, 0, 0.0091, 0.015, 0.029], "still_changing_in_the_last_cycle": "100 and 275 °C", "earlier_cycles_that_did_grow_where_the_last_doesn't,_if_ten_or_more": {"300 °C": 11}, "C left in broken ligands by its first dose": [6.3, 5.8, 5.6, 5.3, 5.4, 8.0, 8.7], "at_300_°C_where_the_cycles_give_no_growth": {"left_on_each_nm2": {"Ru(cyclo[CH2CHCHCHCHCH])*": 2.6, "Ru(C6H6)*": 0.065}, "most_limiting_step": "Ru(cyclo[CH2CHCHCHCHCH])* → Ru* + cyclo[CH2CHCHCHCHCH]*, in the dose and purge of SiHCl3. Its barrier on the bare face is 1.77 eV. Made ten times faster both ways, it raises the growth a few cycles later from 0.12 to 0.73, the most of 24 tried that pile up no residue. Over the last 20 of 200 more cycles the mean growth is 0.73 with that haste, and 0.12 without. It makes a bare adatom, which real growth may not need."}}, "RPBE": {"°C": [100, 150, 200, 250, 300, 350, 400], "Ru in a cycle": [0, 0, 0, 0, 0, 0, 0], "Si in a cycle": [0, 0, 0, 0, 0, -0.03, -0.1], "Ru from the precursor alone, with no sink for its carbon": [0, 0, 0, 0, 0, 0, 0], "Ru from the precursor alone, if its residues can form solids, and its carbon graphite, with no barrier": [0, 0, 0, 0, 0, 0, 0], "still_changing_in_the_last_cycle": "425 °C", "where_the_film_loses_almost_only_Si,_which_can't_last": "325 to 400 °C", "C left in broken ligands by its first dose": [0, 0, 0, 0, 0, 0, 0], "at_400_°C_where_the_cycles_give_no_growth": {"left_on_each_nm2": {}}}, "rev-vdW-DF2, if every adsorbate crowds every other": {"50 to 275 °C": "no growth of RuSi", "300 °C": "self-limited growth, with solid C favoured", "325 to 350 °C": "self-limited growth, with solid C favoured; a dose converts or removes nearly all of the main solid within reach, so the amounts may depend on that assumed depth", "375 to 575 °C": "self-limited growth", "600 to 625 °C": "self-limited growth; a dose converts or removes nearly all of the main solid within reach, so the amounts may depend on that assumed depth", "650 °C": "self-limited growth"}, "rev-vdW-DF2, if a metal atom can join or leave the film with one halogen, as at a kink": {"50 to 250 °C": "no growth of RuSi", "275 °C": "no growth of RuSi, with solid SiC favoured", "300 to 350 °C": "no growth of RuSi, with solid C favoured; a dose converts or removes nearly all of the main solid within reach, so the amounts may depend on that assumed depth", "375 °C": "self-limited growth, with solid C favoured; a dose converts or removes nearly all of the main solid within reach, so the amounts may depend on that assumed depth", "400 to 550 °C": "self-limited growth", "575 to 625 °C": "self-limited growth; a dose converts or removes nearly all of the main solid within reach, so the amounts may depend on that assumed depth", "650 °C": "self-limited growth"}}, "one_simulated_cycle": {"about": "Cycle 21 of rev-vdW-DF2's simulation at 400 °C, on each nm². Only the largest amounts are given.", "doses": [{"dose": "Ru(C6H6)(chd)", "gases_given_off_less_taken_up": {"H2(g)": 1.5, "Ru(C6H6)(chd)(g)": -0.81, "C6H6(g)": 0.47}, "left_after_its_purge": {"Ru(cyclo[CH2CHCHCHCHCH])*": 1.7, "cyclo[CCCHCHCHCH]*": 0.65, "CCHCHCHC*": 0.12, "C2*": 0.065}, "change_in_solids": {"RuSi(s)": 1.3, "Ru2Si3(s)": -0.42}}, {"dose": "SiHCl3", "gases_given_off_less_taken_up": {"SiHCl3(g)": -1800, "SiCl2(g)": 1400, "HCl(g)": 980, "H2(g)": 430, "SiCl4(g)": 430, "C6H6(g)": 0.96, "C2H2(g)": 0.015}, "left_after_its_purge": {"Cl*": 2.0, "Ru(cyclo[CH2CHCHCHCHCH])*": 1.5, "SiCl3*": 1.2, "SiCl2*": 0.2}, "change_in_solids": {"RuSi(s)": 1.4, "Ru2Si3(s)": -0.63}}, {"dose": "H2", "gases_given_off_less_taken_up": {"HCl(g)": 6.0, "H2(g)": -3.0, "C6H6(g)": 0.18, "CH4(g)": 0.0071}, "left_after_its_purge": {"Ru(cyclo[CH2CHCHCHCHCH])*": 1.3}, "change_in_solids": {"RuSi(s)": -2.1, "Ru2Si3(s)": 1.2}}]}, "simulated_window_up_to_400_°C": {"rev-vdW-DF2": "400 °C", "r²SCAN+rVV10": "none", "optB88-vdW": "none", "RPBE": "none", "agreement": "The functionals disagree on whether there is one.", "rev-vdW-DF2, if every adsorbate crowds every other": "375 to 400 °C", "rev-vdW-DF2, if a metal atom can join or leave the film with one halogen, as at a kink": "400 °C", "what the precursor's own deposition leaves of each window if its carbon can also become graphite with no barrier": {"rev-vdW-DF2": "400 °C"}, "caveat": "Within rev-vdW-DF2's window, a long dose of the precursor by itself favours solid C. It might go on decomposing on that solid, which the model can't show, so a real window may end far lower.", "solids_within_a_cycle": "At 400 °C rev-vdW-DF2 favours solid C after Ru(C6H6)(chd), by 1.01 eV an atom; and C after SiHCl3, by 0.74 eV an atom. The model keeps such atoms on top, for another dose to remove, so a real film may be less pure, or that solid.", "self-limited growth, without the window's other conditions": {"rev-vdW-DF2": "375 to 400 °C", "r²SCAN+rVV10": "400 °C", "optB88-vdW": "325 to 400 °C", "RPBE": "none"}}}